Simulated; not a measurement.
{"formula": "Sc3CoGa5", "space_group": "P-62m", "property": "dilute substitutional solute", "of": {"solute": "Mn"}, "method": {"name": "r²SCAN supercell, relaxed in a fixed cell and corrected for its strain", "program": "dft", "known_error": "In pure non-magnetic metals, plain r²SCAN missed 22 measured heats of solution by 0.13 eV on average and up to 0.5, 32 changes of volume by 0.6 Å³ and up to 3.8, with transition metals' the worst, and 18 bindings with a vacancy by 0.07 eV and up to 0.2, and all three heats at saturation were 0.3 to 0.7 eV too high; no compound was checked."}, "notes": ["One atom of Mn took the place of one of Co or Ga or Sc in a supercell of 54 atoms that repeats every 10.4 Å, and the atoms were relaxed in the fixed cell. Each of four unlike sites was calculated.", "An element's sites are numbered in the order in which the structure lists them."], "caution": "The crystal's structure or ground state is in some doubt; see the notes after the results.", "values": {"replaces": "Co", "heat_of_solution_from_its_element_eV": -0.08, "chemical_potential_of_the_replaced_atom_for_that_heat_from_its_element_eV": -0.62, "heat_of_solution_at_saturation_eV": -0.02, "change_of_volume_Å3_per_solute_atom": 6.3, "solute_moment_μB": 3.3}, "structure": {"cell": {"a": 6.574, "c": 4.014}, "sites": [["Sc", "3f", 0.403, 0, 0], ["Co", "1a", 0, 0, 0], ["Ga", "2d", "1/3", "2/3", 0.5], ["Ga", "3g", 0.7636, 0, 0.5]], "relaxed_in": "r²SCAN", "starting_structure": "a guess, made by putting other elements into another crystal's structure, and relaxing or resizing it with learned potentials"}, "ground_state": {"method": "r²SCAN", "program": "dft", "energy_above_hull_meV_per_atom": 0, "magnetic_order": "none"}, "notes_on_the_results": {"notes": ["Its heat of solution on Co is −0.08 eV, counted from antiferromagnetic δ-Mn (space group Im-3m, lower in r²SCAN than its usual form), so dissolving it gives off heat. That is for the growth of the host that favours the solute most, with a chemical potential, counted from the element at 0 K, of −0.62 eV for Co, in equilibrium with solid Sc₃Ga₅ from the Materials Project. The heat would be −0.06 eV on Ga2, 0.50 eV on Sc and 1.14 eV on Ga1, in the growth that favours each. So those differences needn't be site preferences. The Mn prefers the site of Co to that of Ga2 by 0.24 eV where the host is grown poorest in Co, the site of Ga2 to that of Co by 0.41 eV where it is poorest in Ga, and the site of Co to that of Ga2 by 0.43 eV where it is poorest in Sc. At saturation the heat on Co is −0.02 eV, with chemical potentials, counted from the elements at 0 K, of −0.06 eV for Mn and −0.62 eV for Co, in equilibrium with solid Mn₃Ga from the Materials Project, solid Sc₃Ga₅ from the Materials Project and solid ScMnGa from our own calculations. That heat depends on how stable solid ScMnGa really is, for which only a predicted structure was used. With little or no cost even then, it may dissolve far beyond the dilute limit, or form a compound that isn't listed.", "With the Mn on Co, relaxing moves the nearest atoms: 6 Ga by 0.07 Å outwards; 3 Sc by 0.15 Å outwards. The Mn stays on the site, and as nearest neighbours has 6 Ga at 2.61 Å and 3 Sc at 2.80 Å. By the cell's stress and the host's bulk modulus, each atom of Mn would swell the crystal by 6.3 Å³, or 38% of a mean atom's volume. The Mn has a moment of 3.34 μB. A real solute's may fluctuate or be screened, which this calculation can't show, and its size and heat depend on it. The cell has a net moment of 3.23 μB, along the solute's. The host's largest moments, up to 0.20 μB, are on 2 Co at 4.0 Å from the solute's site.", "On Ga2 the Mn would change the volume by +1.7 Å³, has a moment of 3.52 μB, and has 2 Co at 2.49 Å and 4 Ga at 2.59 Å. On Sc it would change the volume by −4.0 Å³, has a moment of 3.90 μB, and has 1 Co at 2.54 Å and 10 Ga at 2.79 to 3.21 Å. On Ga1 it would change the volume by +2.7 Å³, has a moment of 3.71 μB, and has 3 Ga at 2.55 Å and 6 Sc at 2.86 Å.", "No site between the atoms was calculated. Each cell was relaxed again after the Mn had been pushed 0.3 Å off its place, so that no symmetry could hold it. That gained no more than 0.02 eV. A lower form may still have been missed. Zero-point motion and the entropy of vibrations are left out.", "The remaining notes are on the crystal's structure and ground state.", "Learned potentials relaxed some other structures of this formula and put them higher, and DFT didn't calculate them, so one may still be lower."]}, "run_times": {"this_property": ["Choice of a supercell: 4 s on 16 vCPUs (AMD EPYC).", "r²SCAN single point, 11 runs: from 19 s (9 atoms, 1,050 k-points) to 12 min (54 atoms, 175 k-points, spin-polarised) on 16 vCPUs, summing to 40 min.", "r²SCAN relaxation in a fixed cell, 16 runs (54 atoms, 3×3×3 k-mesh): from 18 s (4 steps) to 14 min (spin-polarised, 8 steps) on 16 vCPUs, summing to 48 min.", "Together these used 24 vCPU-hours.", "Its runs, timed or not, include those on the perfect crystal, but not any shared ones behind its elements' energies and its competing phases."]}}